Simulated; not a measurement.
{"formula": "K2LiUTe4", "space_group": "P2/m", "property": "band gap", "method": {"name": "HSE06, without phonons or spin–orbit coupling", "program": "dft", "known_error": "We have no test on such magnets, and in our tests on four magnetic dioxides of actinides HSE06 missed the measured gap by 0.3 eV on average."}, "notes": ["Whether the gap is direct is judged in the zone of the magnetic cell, which is twice as large as the crystal's primitive cell and folds its bands.", "Spin–orbit coupling, which is left out, splits a partly filled f shell, and may change this gap markedly.", "The remaining notes are on the crystal's structure and ground state.", "A partly filled 5f shell has several states in r²SCAN, and a calculation can end in one that is up to 0.1 eV per atom above the lowest, with another gap and another ranking of the magnetic orders.", "The ground state's moments on uranium are the spins alone, without the orbital moments that spin–orbit coupling brings. The real moments on uranium, and their order, may be quite different, or they may vanish.", "r²SCAN+rVV10 can choose the wrong magnetic order, or give one to a crystal that really has none."], "structure": {"cell": {"a": 7.548, "b": 4.536, "c": 8.373, "beta": 107.77}, "sites": [["K", "1a", 0, 0, 0], ["K", "1e", 0.5, 0.5, 0], ["Li", "1f", 0, 0.5, 0.5], ["U", "1g", 0.5, 0, 0.5], ["Te", "2m", 0.2469, 0, 0.7028], ["Te", "2n", 0.2684, 0.5, 0.2956]], "relaxed_in": "r²SCAN+rVV10", "starting_structure": "a calculated one from the Alexandria database"}, "values": {"band_gap_eV": 1.03, "gap_type": "indirect", "least_direct_gap_eV": 1.07, "band_gap_with_spin_orbit_eV": null}, "ground_state": {"method": "r²SCAN+rVV10", "program": "dft", "energy_above_hull_meV_per_atom": 75, "band_gap_eV": 0.47, "band_gap_with_spin_orbit_eV": 0.43, "magnetic_order": "antiferromagnetic"}, "notes_on_the_results": {"notes": ["HSE06 with spin–orbit coupling isn't set up here for magnets. The change that the coupling makes in r²SCAN+rVV10 would leave a gap of 0.99 eV, but what it does to this partly filled shell there needn't hold in HSE06."]}, "run_times": {"this_property": ["HSE06 single point with band energies, 2 runs (16 atoms, 20 k-points, bands at 11 k-points, spin-polarised): 11 min each on 32 vCPUs (Intel Xeon).", "PBEsol+U single point, 2 runs (16 atoms, 6 k-points, spin-polarised): 18 to 66 s each on 4 vCPUs (Intel Xeon).", "PBEsol+U search for the lowest filling of the orbitals (16 atoms, 6 k-points, spin-polarised, light settings): 83 s on 4 vCPUs (Intel Xeon).", "Together these used 12 vCPU-hours."]}}